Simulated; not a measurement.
{"formula": "MnGa4", "space_group": "Im-3m", "property": "sound speeds, the Debye temperature, and rough estimates of the thermal conductivity", "method": {"name": "Christoffel's equation for sound, starting from the crystal as relaxed in AM05", "program": "VASP 6.6.1", "run_in": "AM05", "by_quantity": ["Debye temperature, longitudinal speed of sound, transverse speed of sound: AM05, from the elastic constants"], "in_general": "The elastic constants, from strained cells in the ground state's own method, give the speeds and the Debye temperature. Cahill's model gives the conductivity of a glass, and Slack's formula a rough one for the crystal, with no scattering calculated and the anharmonicity guessed from Poisson's ratio. In our test on 51 measured crystals, with r²SCAN's elastic constants, Slack's was typically off by a factor of 2.6, either way. The ground state's own program gives the stresses. Our own scripts fit the elastic constants to them, and apply the published formulas."}, "structure": {"cell": {"a": 5.515}, "sites": [["Mn", "2a", 0, 0, 0], ["Ga", "8c", 0.25, 0.25, 0.25]], "relaxed_in": "AM05", "starting_structure": "a calculated one from the Materials Project"}, "values": {"longitudinal_sound_speed_of_a_polycrystal_in_km/s": 5.45, "shear_sound_speed_of_a_polycrystal_in_km/s": 3.28, "Debye_mean_of_the_sound_speeds_in_km/s": 3.63, "highest_sound_speed_in_any_direction_in_km/s": 5.55, "lowest_sound_speed_in_any_direction_in_km/s": 3.11, "acoustic_impedance_of_a_polycrystal_in_MRayl": 36.0, "Debye_temperature_from_the_elastic_constants_in_K": 422, "least_lattice_thermal_conductivity_at_300_K_by_Cahill's_model_in_W/(m_K)": 0.91, "lattice_thermal_conductivity_at_300_K_by_Slack's_formula_in_W/(m_K)": null}, "notes_on_the_results": {"notes": ["Sound, from the elastic constants by VASP's AM05: in a polycrystal 5.45 km/s lengthwise and 3.28 in shear, from a bulk modulus of 102 GPa, a shear modulus of 71.2 GPa and a density of 6.61 g/cm³. Its acoustic impedance is 36.0 MRayl.", "The three waves' speeds in km/s are 5.32, 3.40 and 3.40 along a. Over all directions they range from 3.11 to 5.55.", "Debye temperature: 422 K, from a mean speed of 3.63 km/s, which is over the single crystal's directions and weights the slowest waves most.", "Cahill's model gives 0.91 W/(m K) at 300 K for the conductivity that its lattice would have as a glass, which is roughly the least that it could have.", "In AM05 it is a metal, whose electrons carry and scatter heat, so Slack's estimate is left out."]}, "run_times": {"this_calculation": ["The learned potential PET-OMat, finite-difference Hessian to precondition DFT's relaxation, 3 runs (10 atoms): 1 s each on 4 vCPUs (Intel Xeon), summing to 3 s.", "VASP, AM05 relaxation in a fixed cell for the elastic constants, 3 runs (10 atoms, 11×11×11 k-mesh, spin-polarised, 1 step): 2.4 to 15 min each on 16 vCPUs, summing to 30 min.", "Together these used 7.9 vCPU-hours."]}}